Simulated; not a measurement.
{"formula": "FeCoAl", "space_group": "P3m1", "property": "magnetic moments under pressure", "method": {"name": "r²SCAN, from cells of slightly less and more volume with the shape and atoms relaxed, at 0 K", "program": "dft", "known_error": "In our tests of r²SCAN on three strongly magnetic metals, the net moment's fall with pressure was within 12% of the measured one in two of them, but three times too small in YFe₂, and in 29 crystals whose d ln m/d ln V was 1 or more, another meta-GGA found no magnetic order in half, and typically differed by a factor of two in the rest."}, "notes": ["The remaining notes are on the crystal's structure and ground state.", "r²SCAN puts the magnetic metals Cr, Fe and Co too low in energy beside many of their compounds, so one that has been made can seem unstable, most of all where that element is among its competing phases.", "r²SCAN can give a metal moments that are too large, or that the real one lacks, and can choose the wrong order."], "caution": "Some of these results are doubtful; see the notes after them.", "values": {"log_moment_slope_with_log_volume": 1.11, "hydrostatic_bulk_modulus_GPa": 165}, "structure": {"cell": {"a": 4.013, "c": 5.002}, "sites": [["Fe", "1a", 0, 0, 0], ["Fe", "1b", "1/3", "2/3", 0.1736], ["Co", "1a", 0, 0, 0.4982], ["Co", "1c", "2/3", "1/3", 0.846], ["Al", "1b", "1/3", "2/3", 0.6793], ["Al", "1c", "2/3", "1/3", 0.3414]], "relaxed_in": "r²SCAN", "starting_structure": "a calculated one from the Alexandria database"}, "ground_state": {"method": "r²SCAN", "program": "dft", "energy_above_hull_meV_per_atom": 81, "magnetic_order": "ferromagnetic"}, "notes_on_the_results": {"notes": ["With 2% less and more volume (steps of 0.02 in ln V), and the shape and atoms relaxed, in the same magnetic order, the pressure changes by +3.50 and −3.11 GPa, which is a bulk modulus of 165 GPa. Each 1% of volume changes a by 0.33% and c by 0.34%.", "The integral of the spin density's size, which is 1.37 μB per atom, changes by −2.09% when squeezed and by +2.33% when stretched, so d ln m/d ln V is 1.11. The net moment changes by −0.069 and +0.084 μB per formula unit.", "Its elastic constants didn't settle whether the structure is mechanically stable, and these results are for it with its symmetry kept."]}, "run_times": {"this_property": ["r²SCAN relaxation in a fixed cell, 5 runs (6 atoms, 1,152 k-points, spin-polarised): from 16 s (3 steps) to 24 s (4 steps) on 16 vCPUs (AMD EPYC), summing to 97 s."]}}